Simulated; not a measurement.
{"formula": "Ba2FeTiO6", "space_group": "Fm-3m", "property": "magnetocrystalline anisotropy and orbital moments", "method": {"name": "r²SCAN with spin–orbit coupling, in the projected form, by second variation", "program": "dft", "known_error": "On insulators with first-row d³ or high-spin d⁵ ions in our tests, it missed the measured anisotropy by up to 0.35 meV per magnetic atom. On eight of those in the DFT code, second variation missed by up to 0.13 meV, which was half of that crystal's measured value, and gave the wrong sign for one with a tiny anisotropy. r²SCAN has no unique form for spins that can tilt. On 60 random magnets with small cells, in the DFT code but with older PAW data and coarser k-meshes, the spin–orbit part in its multicollinear form, which we trust less, differed from the projected form's by a median of 21%, and had the other sign for 6. In the projected form, second variation came within 10% of self-consistent runs for 56 of the 58 of those that had both."}, "notes": ["These values belong to the calculated collinear order, which may well not be the real one, and another order would have others.", "The anisotropy is for 0 K, and includes the dipolar energy. We haven't tested the orbital moments against measurements.", "The remaining notes are on the crystal's structure and ground state.", "In our tests on oxides, the gap in r²SCAN with a U missed measured ones by 0.5 eV on average, and was about as often too wide as too narrow.", "r²SCAN+U can choose the wrong magnetic order, or give one to a crystal that really has none."], "caution": "Some of these results are doubtful; see the notes after them.", "structure": {"cell": {"a": 7.977}, "sites": [["Ba", "8c", 0.25, 0.25, 0.25], ["Fe", "4a", 0, 0, 0], ["Ti", "4b", 0.5, 0.5, 0.5], ["O", "24e", 0.249, 0, 0]], "relaxed_in": "r²SCAN+U (U = 2.5 eV on Fe and 1.4 eV on Ti)", "starting_structure": "a calculated one from the Alexandria database"}, "values": {"anisotropy_constant_MJ_per_m3": -0.011, "anisotropy_energy_meV_per_magnetic_atom": -0.0085, "easy_plane_at_right_angles_to": "[1 1 −1]", "direction_is_clear_of_the_known_error": false, "spin_magnetisation_T": 0.37, "orbital_moments_μB": {"spins along [1 1 −1]": {"Fe": 0.013}, "spins along [1 −1 0]": {"Fe": 0.013}}}, "ground_state": {"method": "r²SCAN+U", "program": "dft", "energy_above_hull_meV_per_atom": 53, "magnetic_order": "ferromagnetic", "kind_of_order_is_decided_in_this_method": false}, "notes_on_the_results": {"notes": ["Spin–orbit coupling is added to the collinear state by second variation. In r²SCAN the spin moments within atomic spheres are Fe 3.91 and 2.51; Ti 0.05; O 0.10 and 0.05 μB. This calculation leaves out the U, so its moments and gap differ from the ground state's. Without spin–orbit coupling, and on a rough k-mesh, the gap is about 1.0 eV.", "The spins come out lying in the plane at right angles to [1 1 −1]. Along [1 1 −1] they cost 0.0085 meV per magnetic atom more, so K = −0.0107 MJ/m³. K is less than semilocal functionals usually miss by in an insulator, so which direction is easier isn't settled. The order has less symmetry than the crystal, and these directions are for one of its domains.", "In meV per magnetic atom, the energy along [1 −1 0] less that along [1 1 −1] is made of −0.0072 from spin–orbit coupling in second variation and −0.0013 from the dipolar fields between the atoms (without a sample's shape). Half the change in each element's spin–orbit energy is Ba −0.0094, Fe +0.0029, Ti −0.0006, O +0.0006. That splits what two elements cause together equally between them, and would add up to the first part if second order were exact.", "Orbital moments are means over a site's atoms, projected on orthogonalised (Löwdin) atomic orbitals, in second variation, and positive where parallel to the atom's spin.", "The anisotropy field 2|K|/M would be 0.073 T, but no field, magnetic hardness or energy product is given as a value, since K's sign isn't settled.", "The dipolar part is summed over the spin density of the run without spin–orbit coupling. It leaves out each atom's field on itself, taking an atom to be all the points that lie nearest to it. With touching spheres as the atoms, it would be −0.0015 meV per magnetic atom, in place of −0.0013.", "In its projected form, r²SCAN sees the spin density only along the direction that is being tested, so a tilt of the spins away from that direction has no exchange field.", "The finest k-mesh has 512 points, with a smearing of 0.05 eV. The directions are compared by their free energies at that smearing. The PAW data and the cutoff, of 594 eV, are the defaults of the DFT code.", "The remaining notes are on the crystal's structure and ground state.", "The crystal lies 53 meV per atom above another structure of this formula, one from our own calculations in space group R3m.", "The magnetic order is undecided, since an order that lay near or below parallel spins in rougher runs has no final run on this structure.", "A distortion to a lower symmetry shifts atoms by up to 0.08 Å, which is averaged out in the structure that is given."]}, "run_times": {"this_property": ["r²SCAN single point (20 atoms, 64 k-points, spin-polarised): 16 s on 4 vCPUs (Intel Xeon).", "NumPy and SciPy, dipolar sum over the spin density: 17 s on 4 vCPUs (Intel Xeon).", "r²SCAN single point with force-theorem magnetic anisotropy, continued from the converged state, 2 runs (20 atoms, 64 k-points, spin-polarised): 36 s and 1.9 min (512-point k-mesh for the non-self-consistent bands) on 4 vCPUs (Intel Xeon).", "Together these used 12 vCPU-minutes."]}}